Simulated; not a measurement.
{"formula": "InBr3", "space_group": "R-3", "property": "point defect", "of": {"defect": "Br vacancy"}, "method": {"name": "r²SCAN+rVV10 supercell at one k-point, searched from several starting structures in PBEsol, corrected for its size, and set against HSE06's band edges", "program": "VASP 6.6.1, with our DFT code for the band edges and the permittivity, and pydefect 0.10.1 for the correction", "known_error": "Seven anion vacancies' levels were 0.6 eV from measured ones on average; formation energies were 0.5 eV off for Schottky and Frenkel pairs, nearly all in halides, and a like calculation of neutral oxygen vacancies was 0.8 eV off."}, "notes": ["Charges from +1 to −3 were calculated, in a supercell of 48 atoms whose images lie 12.0 Å apart. There, at one mean-value k-point, away from Γ, VASP relaxed 13 defect structures with PBEsol, and then, with r²SCAN+rVV10, the best at each charge that the defect held. A relaxation stops, often at its first step in the second functional, once it is predicted to gain under 4 meV more in the first or 8 meV in the second, and that gain is counted. One that runs out of steps may have up to 50 meV left. The size correction (after Kumagai and Oba) uses a static permittivity of 4.3 to 8.5 by axis.", "The remaining notes are on the crystal's structure and ground state.", "The gap of a halide in r²SCAN+rVV10 is typically 25 to 35% too narrow, by our tests."], "caution": "Some of these results are doubtful; see the notes after them.", "values": {"host_band_gap_eV": 3.81, "stable_charges": [1, -1], "transition_levels": [{"charges": "+1/-1", "above_valence_band_eV": 2.76, "below_conduction_band_eV": 1.05}], "formation_energy_with_fermi_level_at_valence_band_top_eV": {"+1": -1.5, "0": 1.39, "-1": 4.02, "-2": 8.0, "-3": 12.29}, "formation_energy_with_fermi_level_in_mid_gap_eV": 0.4, "growth_for_these_energies": {"favours_the_defect": "most", "chemical_potentials_from_elements_at_0_K_eV": {"Br": -1.27}, "in_equilibrium_with": ["solid In₇Br₉ from the Materials Project"]}, "opposite_growth": {"chemical_potentials_from_elements_at_0_K_eV": {"Br": -1.08}, "in_equilibrium_with": ["Br₂ gas at 1000 K and 1 bar"], "adds_to_formation_energy_eV": 0.19}, "capture_of_a_carrier": {"charge_before": -1, "captures": "hole", "zero_phonon_line_eV": 2.63, "relaxation_energy_eV": 0.99, "mean_phonon_energy_meV": 15, "huang_rhys_factor": 64.7, "classical_barrier_to_nonradiative_capture_eV": 0.69, "emission_peak_if_radiative_eV": 1.64, "emission_width_at_300_K_eV": 0.54}}, "structure": {"cell": {"a": 6.721, "c": 18.9}, "sites": [["In", "6c", 0, 0, 0.1662], ["Br", "18f", 0.0011, 0.3467, 0.418]], "relaxed_in": "r²SCAN+rVV10", "starting_structure": "a calculated one from the Open Quantum Materials Database"}, "ground_state": {"method": "r²SCAN+rVV10", "program": "our DFT code", "energy_above_hull_meV_per_atom": 0, "magnetic_order": "none"}, "notes_on_the_results": {"notes": ["Aligned by the mean electrostatic potential, HSE06's valence-band top lies 0.45 eV below r²SCAN+rVV10's, and its conduction-band bottom 0.19 eV above r²SCAN+rVV10's, whose gap is 3.17 eV with the supercell's settings. Unless it is said below, a deep level stays put while those edges move, so its depth changes by that edge's shift.", "The level (+1/−1) takes more than one electron at once (negative U), and there the charge 0 lies 0.13 eV higher.", "At a charge of +1, its 2 nearest In (at first 2.69 Å away) move about 0.4 Å outwards. At a charge of −1, its 2 nearest In (at first 2.69 Å away) move about 0.35 Å inwards.", "At a charge of −3 it or the atoms near it can rearrange, but the best such structure that was found misses being stable by 0.66 eV where it comes nearest: its 2 nearest In (at first 2.69 Å away) move about 0.45 Å inwards.", "At a charge of −1 the defect can capture a hole from the valence-band top, which frees 2.63 eV. The atoms then move, by 15.1 amu^½ Å in mass-weighted distance, and give 0.99 eV to phonons, so the emission peaks at 1.64 eV. Of that relaxation, 0.18 eV is the correction for the cell's size, mostly for the ions' polarisation beyond it. The motion and its forces are only those within the cell. By the forces that set off that motion, the phonons' mean energy is 15 meV, and so the Huang–Rhys factor is 65. That makes the band 0.29 eV wide at half its height in the cold, and 0.54 eV at 300 K. The two states' parabolas cross 0.69 eV up, which is the classical barrier to capture without light. Any error in HSE06's gap passes into these energies. This capture is at the level (0/−1), 2.63 eV above the valence-band top and 1.17 eV below the conduction-band bottom. That isn't among the levels above, since the state at a charge of 0 misses being stable by 0.13 eV where it comes nearest. In that state, with one unpaired electron and 48% of the atoms' spin on one In, its 2 nearest In (at first 2.69 Å away) move by up to 0.4 Å outwards and 0.1 Å inwards. Stiff modes rule the phonons' mean energy, so the Huang–Rhys factor is a lower bound. The hole is taken from its band's edge, though by this method it first traps itself in this crystal, by 0.57 eV, which would lower the zero-phonon line by as much. In our tests in GaN, this method's emission peaks were 0.15 to 0.9 eV too low.", "Br₂ is taken as no richer than at 1000 K and 1 bar, and all else is at 0 K. With the Fermi level less than 1.50 eV above the valence-band top its energy is below zero, so it would form until it had pushed the Fermi level back.", "The size correction reaches 2.4 eV, so the energy at a charge of −3 is less sure. HSE06 often makes so wide a gap too narrow, by a few tenths of an eV or, in the widest, by over 2 eV, so levels may lie further from one edge or both than is given, and one just inside the true gap may be missed. The edges' error also passes into the formation energies of charged states, and of those with a shallow or localised carrier."]}, "run_times": {"this_property": ["Our DFT code, r²SCAN single point, 2 runs (8 atoms): 6 s (50 k-points) and 9 s (196 k-points) on 4 vCPUs (Intel Xeon).", "Our DFT code, r²SCAN single point with band energies, 4 runs (8 atoms): from 6 s (50 k-points, bands at 18 k-points) to 8 s (50 k-points, bands at 41 k-points) on 4 vCPUs (Intel Xeon), summing to 27 s.", "Our DFT code, HSE06 single point with band energies (8 atoms, 25 k-points, bands at 5 k-points): 52 s on 16 vCPUs (Intel Xeon).", "Our DFT code, r²SCAN DFPT Γ-point phonons, permittivity and Born charges with their ground state (8 atoms, 50 k-points, further k-points of its own for the field's response): 34 s on 16 vCPUs (Intel Xeon).", "pydefect, finite-size charge corrections, 15 runs: 2 to 3 s each on 4 vCPUs, summing to 35 s.", "Its runs, timed or not, include those on the perfect crystal, and any on an element, but not those behind its hull of competing phases."]}}